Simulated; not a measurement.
{"formula": "ScRh", "space_group": "Pm-3m", "property": "relaxed structure and ground state", "method": {"name": "r²SCANh", "program": "dft", "in_general": "The crystal is relaxed with density functional theory in a plane-wave PAW code, using r²SCANh, a hybrid of r²SCAN with a tenth of exact exchange, with spin. DFT starts from a learned potential's guess (PET-MAD or PET-OMat) where that lies near the starting structure, and from the starting structure too where the guess goes far. A few collinear magnetic orders are tried wherever a moment survives, and the relaxation keeps the starting symmetry unless such an order lowers it. All this is at 0 K, for perfectly ordered crystals, without zero-point energy, spin–orbit coupling, a Hubbard U or long-range dispersion forces. Here r²SCAN relaxes each crystal first and searches its magnetic orders. r²SCANh then relaxes it again on a coarser k-mesh, and its energy is corrected to the usual mesh by the change that r²SCAN shows between the two. That leaves an error of about 2 meV per atom in an insulator, and up to 20 in a metal. Where both functionals give a crystal no moments and a gap of over 0.15 eV, and r²SCAN shows that the coarser mesh displaces its structure, that is corrected in the same way."}, "notes": ["r²SCANh began from r²SCAN's result, and ran on a coarser k-mesh. Its energy is corrected to the usual mesh by the change that r²SCAN shows between the two, which in a metal leaves it uncertain by 5 to 20 meV per atom."], "values": {"volume_Å3_per_atom": 16.45, "density_g_per_cm3": 7.47, "formation_energy_eV_per_atom": -1.179, "band_gap_eV": 0.0, "magnetic_order": "none"}, "structure": {"cell": {"a": 3.204}, "sites": [["Sc", "1a", 0, 0, 0], ["Rh", "1b", 0.5, 0.5, 0.5]], "relaxed_in": "r²SCANh", "starting_structure": "a measured one from the Crystallography Open Database", "before_relaxation": {"space_group": "Pm-3m", "cell": {"a": 3.204}, "sites": [["Sc", "1a", 0, 0, 0], ["Rh", "1b", 0.5, 0.5, 0.5]]}}, "measured": ["Measured at an unlisted temperature: a = 3.204 Å (Dwight et al., Acta Crystallographica 18, 835, 1965; COD 2310892). The relaxed volume is the same."], "notes_on_the_results": {"notes": ["Relaxed ScRh: space group Pm-3m, 2 atoms in the primitive cell, 16.45 Å³ per atom, 7.47 g/cm³", "Neighbours: Sc has 8 Rh at 2.77 Å and 6 Sc at 3.20 Å. Rh has 8 Sc at 2.77 Å and 6 Rh at 3.20 Å.", "Formation energy: −1.179 eV per atom, from hcp Sc (space group P6_3/mmc, ferromagnetic in the lowest state that our search found in r²SCANh, unlike the real metal; the moments lower it by about 75 meV per atom) and fcc Rh (space group Fm-3m).", "Magnetism: no moments. No lower state with moments came from a search in r²SCAN, or from a start with high spins in r²SCANh.", "r²SCAN had relaxed the crystal to 16.54 Å³ per atom.", "Band gap (r²SCANh): none, so it is a metal."]}, "run_times": {"this_calculation": ["r²SCAN single point, 6 runs (2 atoms): from 4 s (1,458 k-points, spin-polarised, light settings) to 8 s (6,912 k-points) on 4 vCPUs (Intel Xeon), summing to 32 s.", "r²SCAN relaxation, 2 runs (2 atoms): 6 s (2,916 k-points, 5 steps) and 8 s (6,912 k-points, 4 steps) on 4 vCPUs (Intel Xeon).", "r²SCANh single point, 3 runs (2 atoms, 1,372 k-points): from 65 s to 2.5 min (spin-polarised) on 16 vCPUs, summing to 5.2 min.", "r²SCANh relaxation (2 atoms, 1,372 k-points, 4 steps): 4.8 min on 16 vCPUs (AMD EPYC).", "Together these used 2.7 vCPU-hours."]}}